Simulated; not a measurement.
{"formula": "CdInAsS", "space_group": "R3m", "property": "self-trapping of a carrier as a small polaron", "of": {"carrier": "hole"}, "method": {"name": "r²SCAN+rVV10 supercell at one k-point, searched from several distortions in PBEsol, with the carrier's self-interaction avoided by taking its energy from an orbital of the distorted, neutral cell and its forces from a run with a twentieth of it", "program": "VASP 6.6.1, with our DFT code for the permittivities", "known_error": "In 34 cases in oxides and halides, of which only three were free holes, it agreed with measurement on whether a carrier traps itself."}, "notes": ["A starting distortion around a single atom was calculated for As, In and S, and for no other element."], "caution": "The crystal's structure or ground state is in some doubt; see the notes after the results.", "structure": {"cell": {"a": 4.232, "c": 20.628}, "sites": [["Cd", "3a", 0, 0, 0], ["In", "3a", 0, 0, 0.4981], ["As", "3a", 0, 0, 0.8733], ["S", "3a", 0, 0, 0.3753]], "relaxed_in": "r²SCAN+rVV10", "starting_structure": "a calculated one, made by putting other elements into a structure from the Materials Project or the Crystallography Open Database and relaxing it with the learned potential PET-OMat"}, "values": {"trapping_energy_eV": 0.0}, "ground_state": {"method": "r²SCAN+rVV10", "program": "our DFT code", "energy_above_hull_meV_per_atom": 20, "magnetic_order": "none"}, "notes_on_the_results": {"notes": ["The supercell has 48 atoms, and its images lie 11.2 Å apart. In that cell, at one mean-value k-point, away from Γ, VASP relaxed three starting distortions with PBEsol, in which none bound the hole, and then the likeliest of them with r²SCAN+rVV10. In r²SCAN+rVV10, at that k-point, the undistorted cell's highest filled orbital is 58% on As, 24% on In and 14% on S, counting only what lies within spheres about the atoms.", "No self-trapped hole was found. From the likeliest starting structure it spread too far to count as localised in both functionals, even when the forces that it exerts on the atoms were artificially increased. So the trapping energy is given as 0. A large polaron, wider than the cell, isn't ruled out.", "The remaining notes are on the crystal's structure and ground state.", "At its size, the gap in r²SCAN+rVV10 is typically 20 to 40% too narrow, by our tests, and can be under half the real one."]}, "run_times": {"this_property": ["Our DFT code, r²SCAN single point, 2 runs (4 atoms): 3 s (108 k-points) and 4 s (392 k-points) on 4 vCPUs.", "Our DFT code, r²SCAN single point with band energies, 4 runs (4 atoms, 242 k-points): from 5 s (bands at 19 k-points) to 9 s (bands at 150 k-points) on 4 vCPUs (Intel Xeon), summing to 28 s.", "Our DFT code, r²SCAN DFPT Γ-point phonons, permittivity and Born charges with their ground state (4 atoms, 392 k-points, further k-points of its own for the field's response): 40 s on 16 vCPUs (AMD EPYC)."]}}